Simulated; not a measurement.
{"formula": "SrGa2Te4", "space_group": "I422", "property": "band gap", "method": {"name": "HSE06, without phonons or spin–orbit coupling, but for the values that name the coupling", "program": "dft", "known_error": "In our tests on 27 semiconductors to which it gave under 1 eV, HSE06 missed the measured gap by 0.2 eV on average."}, "notes": ["The change that spin–orbit coupling makes to the gap is from HSE06 made self-consistent with it.", "In our tests on 16 gaps under 4 eV, HSE06 with the coupling was 0.2 eV narrower than measured on average, and it can be 1 eV narrower in an ionic crystal.", "Coordinates of k are in the reciprocal axes of the conventional cell."], "caution": "The crystal's structure or ground state is in some doubt; see the notes after the results.", "values": {"band_gap_eV": 0.91, "gap_type": "indirect", "valence_top_at": "Γ", "conduction_bottom_at": "zone-boundary point k = (1, 0, 0)", "least_direct_gap_eV": 1.31, "least_direct_gap_at": "zone-boundary point k = (1, 0, 0)", "band_gap_with_spin_orbit_eV": 0.71, "least_direct_gap_with_spin_orbit_eV": 1.3}, "measured": ["Measured on SrGa2Te4 (I4/mcm): band gap 0.93 eV (powder, 295 K, diffuse reflectance)."], "structure": {"cell": {"a": 8.256, "c": 6.685}, "sites": [["Sr", "2a", 0, 0, 0], ["Ga", "4c", 0, 0.5, 0], ["Te", "8j", 0.1747, 0.6747, 0.25]], "relaxed_in": "r²SCAN+rVV10", "starting_structure": "a calculated one from the Materials Project"}, "ground_state": {"method": "r²SCAN+rVV10", "program": "dft", "energy_above_hull_meV_per_atom": 11, "band_gap_eV": 0.55, "band_gap_with_spin_orbit_eV": 0.37, "magnetic_order": "none"}, "notes_on_the_results": {"notes": ["The remaining notes are on the crystal's structure and ground state.", "The crystal lies 11 meV per atom above another structure of this formula, a measured one (COD 1536651) in space group Cccm."]}, "run_times": {"this_property": ["HSE06 single point with band energies, 2 runs (7 atoms, bands at 1 k-point): 9 s (3×3×3 k-mesh) and 16 s (4×4×4 k-mesh) on 16 vCPUs (AMD EPYC).", "HSE06+SOC single point with band energies (7 atoms, 3×3×3 k-mesh, bands at 1 k-point): 65 s on 16 vCPUs (AMD EPYC).", "Together these used 24 vCPU-minutes."]}}